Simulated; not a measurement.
{"formula": "Cu2CdSiSe2S2", "space_group": "Fmm2", "property": "piezoelectric response", "method": {"name": "r²SCAN, from the Berry phases and stresses of strained cells, the Born charges and the vibrations at Γ, at 0 K", "program": "dft", "known_error": "In our tests of r²SCAN on three crystals like wurtzite, d₃₃ was 2 to 20% from the measured one, and a soft crystal's coefficients, or those whose electrons' and atoms' parts largely cancel, can be much further off."}, "notes": ["The coefficients are the independent ones of one domain, in Voigt's notation, with x along a and y in the plane of a and b. e is for a held strain, and d for a free crystal.", "The remaining notes are on the crystal's structure and ground state.", "r²SCAN puts Cu's and Ag's filled d levels too high, so such a compound's gap is typically 0.6 to 1.1 eV too narrow, and can close."], "structure": {"cell": {"a": 7.89, "b": 7.926, "c": 10.578}, "sites": [["Cu", "8b", 0.25, 0.25, 0], ["Cd", "4a", 0, 0, 0.2286], ["Si", "4a", 0, 0, 0.7305], ["Se", "8c", 0, 0.2241, 0.8669], ["S", "8d", 0.2169, 0, 0.6061]], "relaxed_in": "r²SCAN", "starting_structure": "a calculated one from the Open Quantum Materials Database"}, "values": {"largest_longitudinal_e_C_per_m2": 0.34, "largest_longitudinal_d_pC_per_N": 4.1, "largest_shear_d_pC_per_N": 7.7, "size_of_hydrostatic_d_pC_per_N": 1.5, "largest_longitudinal_g_mV_m_per_N": 44.1, "largest_thickness_coupling_k2_percent": 1.0, "largest_shear_thickness_coupling_k2_percent": 2.2, "largest_clamped_film_e31f_C_per_m2": 0.27, "largest_harvesting_figure_GPa": 0.8, "e_C_per_m2": {"e15": -0.21, "e24": 0.28, "e31": -0.05, "e32": 0.23, "e33": 0.16}, "d_pC_per_N": {"d15": -5.5, "d24": 7.7, "d31": -2.2, "d32": 1.4, "d33": 2.3}, "elastic_constants_GPa": {"C11": 118, "C12": 42.4, "C13": 62.5, "C22": 130, "C23": 58.5, "C33": 91.1, "C44": 36.4, "C55": 38.6, "C66": 17.5}}, "ground_state": {"method": "r²SCAN", "program": "dft", "energy_above_hull_meV_per_atom": 15, "magnetic_order": "none"}, "notes_on_the_results": {"notes": ["The longitudinal e is largest in size along (x, y, z) = (0.00, 0.77, 0.64), at +0.34 C/m². Of that, −0.58 comes from the electrons with the atoms held, and +0.92 from the atoms' shifts.", "A plate's most nearly longitudinal thickness vibration has a coupling k² of up to 1.0%, with the plate's normal along (x, y, z) = (0.00, 0.71, 0.70). Along it, the static permittivity with the cell held is 10.2, and the stiffness against stretching is 121 GPa. A shear thickness vibration's k² is up to 2.2%, with the normal along b. Its motion is along (x, y, z) = (0.00, 0.00, 1.00), with an e of 0.28 C/m² in size and a stiffness at zero field of 36.4 GPa. The static permittivity along that normal is 10.8.", "In a film that its substrate holds in the plane, the transverse coefficient e₃₁,f, which is the charge on its faces for a stretch in the plane, is up to 0.27 C/m² in size, with the film's normal along (x, y, z) = (0.79, 0.00, 0.61). With that normal, e₃₁,f is +0.27 C/m² for a stretch along (x, y, z) = (−0.61, 0.00, 0.79), against +0.19 for one across that. Of the +0.27, −0.61 comes from the electrons with the atoms held, and +0.88 from the atoms' shifts. The harvesting figure e₃₁,f²/ε is up to 0.8 GPa, with the normal along (x, y, z) = (0.79, 0.00, 0.61), where the film's relative permittivity is 10.3.", "In size, the largest longitudinal d is 4.1 pC/N, along (x, y, z) = (0.00, 0.75, 0.67). The largest voltage coefficient g of a plate with electrodes on its faces, which is d over the free crystal's permittivity, both along its normal, is 44.1 mV m/N, along (x, y, z) = (0.00, 0.72, 0.69). The largest shear coefficient of any cut is 7.7 pC/N in size, with the field along b, and the shear in a plane that contains the field. The hydrostatic coefficient, which is the polarisation that an equal pressure on all sides gives, is 1.5 pC/N in size. For a field along the polar axis, in whichever sense gives the larger result, the least of the three principal strain coefficients is −2.2 pC/N."]}, "run_times": {"this_property": ["r²SCAN DFPT Γ-point phonons, permittivity and Born charges with their ground state (8 atoms, 128 k-points, further k-points of its own for the field's response): 75 s on 16 vCPUs (AMD EPYC).", "r²SCAN single point with Berry-phase polarisation, 7 runs (8 atoms, 6×6×6 k-mesh): 53 to 69 s each on 4 vCPUs (AMD EPYC), summing to 6.6 min.", "Together these used 47 vCPU-minutes."]}}